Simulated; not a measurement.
{"formula": "CsYGeCl6", "space_group": "P312", "property": "band gap", "method": {"name": "HSE06, without phonons or spin–orbit coupling, but for the values that name the coupling", "program": "dft"}, "notes": ["HSE06's band edges were sought on its k-mesh, at points where the ground state's bands lie at or near their edges, and where its own levels pointed to a narrower gap. So a place that symmetry doesn't fix is usually taken from those bands, and is only rough.", "Coordinates of k are in the reciprocal axes of the conventional cell."], "values": {"band_gap_eV": 5.0, "gap_type": "indirect, but nearly direct", "valence_top_at": "near k = (0.33, 0.33, 0.45)", "conduction_bottom_at": "near k = (0.67, −0.33, 0.25)", "least_direct_gap_eV": 5.02, "least_direct_gap_at": "near k = (0.67, −0.33, 0.25)", "band_gap_with_spin_orbit_eV": 4.93}, "structure": {"cell": {"a": 6.913, "c": 7.523}, "sites": [["Cs", "1a", 0, 0, 0], ["Y", "1d", "1/3", "2/3", 0.5], ["Ge", "1f", "2/3", "1/3", 0.5], ["Cl", "6l", 0.0023, 0.3766, 0.2983]], "relaxed_in": "r²SCAN+rVV10", "starting_structure": "a calculated one from the Alexandria database"}, "ground_state": {"method": "r²SCAN+rVV10", "program": "dft", "energy_above_hull_meV_per_atom": 63, "band_gap_eV": 4.31, "magnetic_order": "none"}, "notes_on_the_results": {"notes": ["At their nearest, the two edges' k-points lie 0.25 Å⁻¹ apart.", "The gap with spin–orbit coupling is HSE06's, less the 0.07 eV that the coupling takes from the gap in r²SCAN on this structure."], "on_the_method": {"known_error": "In our tests on ten ionic halides to which it gave 4 to 6 eV, HSE06 was 1.1 to 2.6 eV narrower than the measured band gap."}}, "run_times": {"this_property": ["HSE06 single point with band energies (9 atoms, 3×3×3 k-mesh, bands at 5 k-points): 17 s on 16 vCPUs (AMD EPYC).", "r²SCAN single point, 2 runs (9 atoms): 12 s (48 k-points) and 21 s (150 k-points) on 4 vCPUs (Intel Xeon).", "r²SCAN single point with band energies, 3 runs (9 atoms, 48 k-points): from 18 s (bands at 13 k-points) to 29 s (bands at 35 k-points) on 4 vCPUs (Intel Xeon), summing to 66 s.", "r²SCAN+SOC single point with band energies (9 atoms, 48 k-points, with a search for the band edges over many further k-points): 14 s on 16 vCPUs (AMD EPYC).", "Together these used 15 vCPU-minutes.", "Of these, the runs added for a study of the band edges with spin–orbit coupling (methods run: r²SCAN, r²SCAN+SOC) used 10 vCPU-minutes.", "A calculation may also rest on runs that weren't added for it."]}}